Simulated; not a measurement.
{"formula": "CoMnSeO6", "space_group": "C2/c", "property": "lattice thermal conductivity", "of": {"temperature_K": 300}, "method": {"name": "the phonons' Boltzmann equation with three-phonon, four-phonon and isotope scattering but none by spins, and wave-like tunnelling between branches, on forces from r²SCAN+U", "program": "The DFT code, phono3py 4.13 and FourPhonon 1.3, with our own scripts for the force constants", "known_error": "In our test of r²SCAN near 300 K on 44 crystals that are bonded in three dimensions, it lay typically 13% above single crystals' measured values and 50% above polycrystals', and one in ten was off by a factor of 2. None of those was a metal or a magnet, or held hydrogen."}, "notes": ["The conductivity is a mean over directions, for the perfect lattice as it is at 0 K, whether or not that survives to this temperature.", "The forces are those of the ferromagnetic state that was calculated, at 0 K. Heat that the spins carry is left out, and so is their scattering of phonons. That scattering would lower the lattice's part, above all where the spins are disordered. In our test at 300 K, MnF₂, MnO and MnTe, and NiO and Fe₂O₃ with a U, came out at 0.7 to 1.4 times their measured conductivities, but Cr₂O₃ at 3.4 times.", "The strongest bonds set the cubic forces' share, which says little of a loosely held atom.", "The carriers' medians are weighted by the heat that each mode carries, and that of the free path needn't be the product of the other two. These medians follow whichever modes still carry the heat, so more scattering can raise them.", "The carriers' speed along a direction is only its part that way, and the figures that name no direction are of the mean.", "Branches are counted from the lowest at each wavevector.", "The phonons' mesh has 350 wavevectors, and a listed mode's share of the heat is that of all its equivalent wavevectors together. The modes nearest Γ also stand for the longer waves that the mesh misses, so their shares, and those of the lowest frequencies, depend on the mesh.", "Tunnelling between branches is in the conductivity, and is left out of the shares of the heat and of the medians.", "The crystal is taken as perfectly ordered, and any mixing of its elements on one kind of site, as in a solid solution, would usually lower the conductivity, and greatly if their masses differ widely.", "An element's sites are numbered in the order in which the structure lists them.", "The heat capacity and the diffusivity too are the vibrations' alone.", "Wavevectors q are in the reciprocal axes of the conventional cell.", "The remaining notes are on the crystal's structure and ground state.", "In our tests on oxides, the gap in r²SCAN with a U missed measured ones by 0.5 eV on average, and was about as often too wide as too narrow.", "r²SCAN+U can choose the wrong magnetic order, or give one to a crystal that really has none.", "With a U, an order of the d orbitals can distort a crystal far more than it really does."], "caution": "Some of these results are doubtful; see the notes after them.", "values": {"conductivity_W_per_m_K": 19, "conductivity_by_axis_W_per_m_K": {"a": 22, "b": 24, "c": 11}, "principal_conductivities_W_per_m_K": [11, 22, 24], "isotopically_pure_conductivity_W_per_m_K": 19, "conductivity_in_100_nm_grains_W_per_m_K": 12, "conductivity_by_axis_within_one_100_nm_grain_W_per_m_K": {"a": 13, "b": 14, "c": 6.8}, "frequency_below_which_heat_is_carried_in_100_nm_grains_cm-1": {"50%": 131, "90%": 271}, "percent_of_heat_by_the_lowest_three_branches_in_100_nm_grains": 53, "lattice_thermal_diffusivity_mm2_per_s": 6.3, "isochoric_heat_capacity_MJ_per_m3_K": 3.01, "heat_carriers": {"median_free_path_nm": 48, "median_speed_km_per_s": 4.1, "median_lifetime_ps": 11, "percent_of_heat_capacity_that_carries_half_the_heat": 1.4}, "heat_carriers_along_the_best_direction": {"median_speed_km_per_s": 3.3, "median_lifetime_ps": 9.6, "percent_of_heat_capacity_that_carries_half_the_heat": 0.83}, "heat_carriers_along_the_worst_direction": {"median_speed_km_per_s": 2.5, "median_lifetime_ps": 13, "percent_of_heat_capacity_that_carries_half_the_heat": 0.6}, "frequency_below_which_heat_is_carried_cm-1": {"50%": 103, "90%": 231}, "percent_of_heat_by_frequency_cm-1": {"0 to 50": 10, "50 to 100": 37, "100 to 150": 28, "150 to 200": 12, "200 to 250": 6, "250 to 300": 3, "over 300": 5}, "percent_of_heat_by_branch": {"1": 17, "2": 28, "3": 21, "4": 7, "5": 7, "6": 3, "7 to 54": 16}, "modes_that_carry_the_most_heat": [{"branch": 3, "at": "q = (0, 1/5, 0)", "equivalent_wavevectors": 2, "frequency_cm-1": 70, "speed_km_per_s": 8.5, "lifetime_ps": 40, "percent_of_heat": 3.7}, {"branch": 3, "at": "q = (0, 0, 1/5)", "equivalent_wavevectors": 2, "frequency_cm-1": 52, "speed_km_per_s": 7.0, "lifetime_ps": 56, "percent_of_heat": 3.1}, {"branch": 2, "at": "q = (0, 1/5, 0)", "equivalent_wavevectors": 2, "frequency_cm-1": 37, "speed_km_per_s": 4.5, "lifetime_ps": 120, "percent_of_heat": 3.0}, {"branch": 3, "at": "q = (1/7, 0, 0)", "equivalent_wavevectors": 2, "frequency_cm-1": 79, "speed_km_per_s": 7.8, "lifetime_ps": 30, "percent_of_heat": 2.9}, {"branch": 2, "at": "q = (1/7, 1/5, 0)", "equivalent_wavevectors": 4, "frequency_cm-1": 62, "speed_km_per_s": 4.7, "lifetime_ps": 45, "percent_of_heat": 2.5}, {"branch": 3, "at": "q = (1/7, 1/5, 0)", "equivalent_wavevectors": 4, "frequency_cm-1": 104, "speed_km_per_s": 7.5, "lifetime_ps": 15, "percent_of_heat": 2.1}, {"branch": 2, "at": "q = (1/7, 0, 0)", "equivalent_wavevectors": 2, "frequency_cm-1": 46, "speed_km_per_s": 4.6, "lifetime_ps": 61, "percent_of_heat": 2.1}, {"branch": 2, "at": "q = (0, 1/5, 1/5)", "equivalent_wavevectors": 4, "frequency_cm-1": 51, "speed_km_per_s": 4.8, "lifetime_ps": 34, "percent_of_heat": 1.7}], "heat_capacity_weighted_anharmonic_linewidth_percent_of_frequency": 0.76, "cubic_forces_at_classical_thermal_displacements_percent_of_harmonic": 12, "four_phonon_percent_of_heat_carrying_phonons_scattering": 3, "tunnelling_percent_of_conductivity": 2}, "structure": {"cell": {"a": 4.844, "b": 8.116, "c": 8.757, "beta": 94.13}, "sites": [["Co", "4e", 0, 0.3319, 0.25], ["Mn", "4a", 0, 0, 0], ["Se", "4e", 0, 0.6627, 0.25], ["O", "8f", 0.1305, 0.4946, 0.6365], ["O", "8f", 0.158, 0.1806, 0.635], ["O", "8f", 0.1752, 0.1741, 0.1314]], "relaxed_in": "r²SCAN+U (U = 2.3 eV on Co and 1.7 eV on Mn)", "starting_structure": "a calculated one from the Alexandria database"}, "ground_state": {"method": "r²SCAN+U", "program": "dft", "energy_above_hull_meV_per_atom": 119, "magnetic_order": "ferromagnetic", "kind_of_order_is_decided_in_this_method": false}, "notes_on_the_results": {"notes": ["The force constants were fitted to the forces in 78 randomly displaced supercells, without the long-range forces of Born charges, which couldn't be calculated.", "The direction of the lowest principal value lies 8° from c.", "The conductivity would be 3% higher without four-phonon scattering, and unchanged in the relaxation-time approximation.", "Our own correction for the longest sound waves, which phono3py's mesh samples poorly, gives 14% of the conductivity.", "The grains' walls are taken to scatter every phonon. The conductivity in grains includes 0.39 W/(m K) of tunnelling, which was calculated again with the walls' scattering added to the modes' widths. The values by axis within one grain include tunnelling.", "By the fitted force constants, the lowest optical mode at Γ is 102 cm⁻¹, moving the atoms mostly along b, with 41% of its kinetic energy on O (14% on O2 and 14% on O1), 31% on Se and 28% on Co; and the lowest mode of the waves that double the cell, at q = (0, 0, 1/2), is 59 cm⁻¹, moving the atoms mostly along b, with 35% of its kinetic energy on O (12% on O1 and 12% on O3), 29% on Se, 22% on Co and 13% on Mn. A mode can be low because its atoms are heavy, so these shares needn't show which atom is held most loosely.", "A separate calculation of its harmonic spectrum, by frozen waves, found no imaginary mode at its own wavevectors.", "The remaining notes are on the crystal's structure and ground state.", "The crystal's relaxation began in space group P-31c with 18 atoms in the primitive cell, and didn't keep that symmetry.", "The gap depends on the magnetic order: on the k-points of the final runs in r²SCAN+U, an order with opposed spins at +15.1 meV per Mn has a gap about 0.5 eV wider than the given order's."]}, "run_times": {"this_property": ["Drawing of randomly displaced supercells: 3 s on 4 vCPUs (AMD EPYC).", "r²SCAN+U single point, 82 runs (spin-polarised): from 53 s (54 atoms, 30 k-points) to 24 min (90 atoms, 64 k-points) on 16 vCPUs, summing to 7.9 h.", "PBEsol+U single point, 4 runs (18 atoms, spin-polarised): from 13 s (32 k-points, light settings) to 36 s (60 k-points) on 4 vCPUs (Intel Xeon), summing to 90 s.", "PBEsol+U single point (18 atoms, 480 k-points, spin-polarised): 37 s on 16 vCPUs (Intel Xeon).", "PBEsol+U search for the lowest filling of the orbitals, 2 runs (18 atoms, 18 k-points, spin-polarised, light settings): 14 s to 1.9 min each on 4 vCPUs (Intel Xeon).", "PBEsol+U relaxation, 2 runs (18 atoms, spin-polarised): 31 s (108 k-points, 7 steps) and 36 s (216 k-points, 4 steps) on 16 vCPUs (Intel Xeon).", "PBEsol+U single point with band energies, 5 runs (18 atoms, 480 k-points, spin-polarised): from 16 s (bands at 15 k-points) to 80 s (bands at 385 k-points) on 16 vCPUs, summing to 3.9 min.", "phono3py and FourPhonon, phonon Boltzmann transport with three-phonon scattering and randomly sampled four-phonon processes, after a fit of force constants to given forces (18 atoms, 350 three-phonon q-points): 4.9 min on 16 vCPUs (AMD EPYC).", "Together these used 130 vCPU-hours."]}}